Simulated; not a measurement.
{"formula": "NiSO4", "space_group": "Cmcm", "property": "surface energy and band edges", "of": {"face": "(1 1 0)", "termination": "O, with S at 1.51 Å and 2 O at 1.94 Å beneath it as cut"}, "method": {"name": "r²SCAN+U (U = 2.4 eV on Ni) on a slab", "program": "dft", "known_error": "Magnets with a gap are untested, and on ten faces of other crystals ionisation energies were on average 0.8 eV too low in r²SCAN and 0.4 eV off in HSE06, and up to 1.7 and 1.1 too low. No slab in those tests had a U."}, "notes": ["The slab was started in the crystal's magnetic order, and no other was tried at the face.", "The band edges are the crystal's own, and leave out the face's states in the gap.", "The moments are sizes, for each element's outermost atoms, however deep those lie. Each is within a sphere whose radius is about 0.4 of its atom's shortest bond, so a change in that bond at the face changes the value by that alone.", "The cut isn't flat, but goes round some atoms.", "The cut breaks 13.4 Ni–O (2.11 Å) bonds per nm², for the two new faces together.", "With a U, the d or f electrons at a face may have several states, and no other was sought.", "The slab is bare and stoichiometric. A learned potential (PET-OMat) chose its cut and starting positions, from which r²SCAN+U relaxed it, with its middle held. A reconstruction may have been missed.", "The remaining notes are on the crystal's structure and ground state.", "In our tests on oxides of divalent Mn or Ni, the gap in r²SCAN with a U was mostly too narrow, by up to 1.8 eV.", "r²SCAN+U can choose the wrong magnetic order, or give one to a crystal that really has none."], "structure": {"cell": {"a": 5.17, "b": 7.864, "c": 6.323}, "sites": [["Ni", "4a", 0, 0, 0], ["S", "4c", 0, 0.3516, 0.25], ["O", "8f", 0, 0.2516, 0.0564], ["O", "8g", 0.2352, 0.4649, 0.25]], "relaxed_in": "r²SCAN+U (U = 2.4 eV on Ni)", "starting_structure": "a measured one from the Crystallography Open Database", "slab": {"atoms": 120, "thickness_A": 21.6, "surface_cell": {"a": 6.32, "b": 9.41, "gamma": 90.0}}}, "values": {"surface_energy_J_per_m2": 0.92, "ionisation_energy_eV": 10.12, "electron_affinity_eV": 6.39, "gap_at_face_eV": 2.57, "filled_surface_states_above_valence_top_eV": 0.93, "empty_surface_states_below_conduction_bottom_eV": 0.24, "tensile_surface_stress_averaged_over_directions_N_per_m": 0.6, "outer_atoms_move_out_from_slab_middle_A": {"O": -0.02}, "moment_within_spheres_of_topmost_atoms_μB": {"Ni": 1.68}, "their_moment_within_spheres_in_the_crystal_μB": {"Ni": 1.73}}, "ground_state": {"method": "r²SCAN+U", "program": "dft", "energy_above_hull_meV_per_atom": 0, "magnetic_order": "antiferromagnetic"}, "notes_on_the_results": {"notes": ["A calculation of the band edges in HSE06 failed.", "Another cut of this face gives 0.96 J/m²."]}, "run_times": {"this_property": ["The learned potential PET-OMat, first guess at the structure, which DFT may not use (24 atoms): 9 s on 4 vCPUs (AMD EPYC).", "The learned potential PET-OMat, screening and relaxations of candidate slabs, 4 runs: from 1.9 min (at most 96 atoms, 1 face) to 8.2 min (at most 96 atoms, 8 faces) on 16 vCPUs, summing to 21 min.", "r²SCAN+U relaxation in a fixed cell (120 atoms, 4 k-points, spin-polarised, cell with vacuum, 6 steps): 8 s on one H100 GPU.", "r²SCAN+U relaxation in a fixed cell, 9 runs (spin-polarised, cell with vacuum): from 70 s (72 atoms, 6 k-points, 7 steps) to 7.6 min (144 atoms, 6 k-points, 8 steps) on 16 vCPUs (AMD EPYC), summing to 30 min.", "r²SCAN+U single point, 2 runs (120 atoms, 6 k-points, spin-polarised, cell with vacuum): 5 s each on one H100 GPU.", "r²SCAN+U single point, 2 runs (24 atoms, spin-polarised): 21 s (72 k-points) and 32 s (60 k-points) on 4 vCPUs.", "r²SCAN+U single point, 14 runs (spin-polarised): from 14 s (48 atoms, 24 k-points) to 4.8 min (120 atoms, 12 k-points, cell with vacuum) on 16 vCPUs, summing to 26 min.", "r²SCAN+U single point with band energies, 5 runs (bands at 14 k-points, spin-polarised, cell with vacuum): from 3.0 min (120 atoms, 12 k-points) to 6.5 min (144 atoms, 6 k-points) on 16 vCPUs (AMD EPYC), summing to 27 min.", "r²SCAN+U single point with band energies, 2 runs (24 atoms, bands at 1 k-point, spin-polarised): 16 s (36 k-points) and 22 s (24 k-points) on 4 vCPUs (AMD EPYC).", "HSE06 single point with band energies (24 atoms, 24 k-points, bands at 2 k-points, spin-polarised): 30 s on 16 vCPUs (AMD EPYC).", "HSE06 single point, out of memory (120 atoms, 4 k-points, spin-polarised, cell with vacuum): 49 s on 16 vCPUs (AMD EPYC).", "HSE06 single point, 2 runs (4 k-points, spin-polarised, cell with vacuum): 2.1 h (96 atoms) and 4.8 h (120 atoms) on 32 vCPUs.", "HSE06 single point, unfinished, 2 runs (72 atoms, 4 k-points, spin-polarised, cell with vacuum): 5.0 h each on 16 vCPUs (AMD EPYC).", "Together these used 409 vCPU-hours and 18 s of an H100.", "These runs were for 5 cuts of its faces together."]}}